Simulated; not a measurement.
{"formula": "Ca2BiScO6", "space_group": "P2_1/c", "property": "Seebeck coefficient against doping and temperature", "of": {"carriers": "holes"}, "method": {"name": "Boltzmann equation at a constant relaxation time, on HSE06's bands with spin–orbit coupling, as our own script fitted them to its levels and r²SCAN's", "program": "The DFT code and BoltzTraP2 26.3.1", "known_error": "In our only tests with gaps over 1 eV in r²SCAN, on three oxides and TiCoSb, whose gaps reach 2.2 eV, it fell short of all 14 measured coefficients, typically by a third."}, "notes": ["BoltzTraP2 interpolated the bands from 232 k-points that symmetry leaves distinct, and misses further points near the edges by about 3 meV.", "Each mass is that of one parabolic band with as many holes and the same conductivity or Seebeck coefficient.", "The values without an axis are for grains of all orientations side by side. In so low a symmetry the axes are the conductivity's principal ones, which are found anew at each doping and temperature.", "While one sign of carrier conducts, the coefficient depends on how the relaxation time changes with energy, and not on its length. The second set of values has scattering in proportion to the density of states, which in doped crystals missed measurements by more, nearly always falling short, and sometimes had the wrong sign.", "Doping only moves the Fermi level in the static crystal's bands, which is crude at 10²¹ per cm³. Phonon drag and polarons are left out, and whether the crystal can be so doped or so heated isn't calculated.", "The remaining notes are on the crystal's structure and ground state.", "The gap in r²SCAN is typically 20 to 30% too narrow, by our tests."], "caution": "Some of these results are doubtful; see the notes after them.", "structure": {"cell": {"a": 5.57, "b": 5.769, "c": 9.739, "beta": 124.76}, "sites": [["Ca", "4e", 0.2655, 0.0553, 0.7502], ["Bi", "2a", 0, 0, 0], ["Sc", "2d", 0.5, 0, 0.5], ["O", "4e", 0.1396, 0.0437, 0.2495], ["O", "4e", 0.2542, 0.7001, 0.0583], ["O", "4e", 0.3605, 0.2, 0.0573]], "relaxed_in": "r²SCAN", "starting_structure": "a calculated one from the Alexandria database"}, "values": {"net_doping_per_cm3": [1e+18, 1e+19, 1e+20, 1e+21], "seebeck_coefficient_microvolt_per_K": {"300 K": [700, 503, 315, 170], "600 K": [837, 638, 441, 252], "900 K": [885, 687, 489, 293]}, "seebeck_coefficient_with_scattering_by_density_of_states_microvolt_per_K": {"300 K": [565, 367, 179, 38], "600 K": [713, 515, 319, 139], "900 K": [793, 595, 397, 207]}, "seebeck_coefficient_by_axis_microvolt_per_K": {"best conducting": {"300 K": [673, 476, 288, 142], "600 K": [811, 612, 458, 266], "900 K": [894, 696, 497, 300]}, "second": {"300 K": [724, 527, 340, 192], "600 K": [854, 656, 416, 228], "900 K": [867, 669, 471, 276]}, "third": {"300 K": [728, 530, 342, 189], "600 K": [852, 654, 456, 264], "900 K": [897, 699, 501, 304]}}, "conductivity_over_relaxation_time_1e18_per_ohm_m_s": {"300 K": [0.0092, 0.091, 0.88, 7.2], "600 K": [0.0054, 0.054, 0.54, 5.0], "900 K": [0.0039, 0.039, 0.39, 3.7]}, "conductivity_over_relaxation_time_by_axis_1e18_per_ohm_m_s": {"best conducting": {"300 K": [0.013, 0.13, 1.3, 9.0], "600 K": [0.0063, 0.063, 0.63, 6.0], "900 K": [0.0048, 0.048, 0.48, 4.7]}, "second": {"300 K": [0.0089, 0.089, 0.87, 7.8], "600 K": [0.0063, 0.063, 0.62, 5.5], "900 K": [0.0041, 0.041, 0.41, 3.8]}, "third": {"300 K": [0.0052, 0.051, 0.51, 4.6], "600 K": [0.0036, 0.036, 0.36, 3.4], "900 K": [0.0028, 0.028, 0.28, 2.7]}}, "fermi_level_below_the_valence_band_top_eV": {"300 K": [-0.13, -0.07, -0.01, 0.06], "600 K": [-0.36, -0.24, -0.12, 0.0], "900 K": [-0.62, -0.44, -0.26, -0.08]}, "conductivity_mass_in_electron_masses": {"300 K": [3.1, 3.1, 3.2, 3.9], "600 K": [5.2, 5.2, 5.2, 5.7], "900 K": [7.2, 7.2, 7.3, 7.6]}, "seebeck_mass_in_electron_masses": {"300 K": [5.0, 5.0, 5.3, 7.3], "600 K": [7.1, 7.1, 7.2, 7.4], "900 K": [6.9, 6.9, 6.9, 6.9]}, "highest_power_factor_over_relaxation_time_1e10_W_per_m_K2_s": {"300 K": 21, "600 K": 32, "900 K": 32}, "doping_at_that_power_factor_per_cm3": {"300 K": 1e+21, "600 K": 1e+21, "900 K": 1e+21}, "seebeck_coefficient_at_that_power_factor_microvolt_per_K": {"300 K": 170, "600 K": 252, "900 K": 293}, "gap_of_these_bands_eV": 3.76}, "ground_state": {"method": "r²SCAN", "program": "dft", "energy_above_hull_meV_per_atom": 0, "magnetic_order": "none"}, "notes_on_the_results": {"notes": ["The bands are r²SCAN's, corrected by a fit to HSE06's own levels at 50 k-points. Near the edges the fit misses a point that is left out of it by about 10 meV, on average.", "The bands have a gap of 3.76 eV, against a gap of 2.72 eV in r²SCAN with spin–orbit coupling.", "Within 0.3 eV of their top, the valence bands have maxima at the zone-boundary point k = (0.5, 0, 0) (one valley), at the zone-boundary point k = (0, 0.5, 0.5) (one valley, shared by 2 bands, 0.07 eV lower), at the zone-boundary point k = (0.5, 0, 0) (one valley, 0.09 eV lower), at the zone-boundary point k = (0.5, 0, 0) (one valley, shared by 2 bands, 0.10 eV lower) and further off at other points. Here k is in the reciprocal axes of the conventional cell. Near the valence band's top the fit misses one of HSE06's own levels by 28 meV, so a valley there may be only the fit's, and the holes' masses and coefficients may be well off. Valleys with a barrier of under 15 meV between them count as one.", "The highest power factor is sought among the dopings of 10¹⁷ to 10²¹ per cm³ that give the coefficient the carriers' own sign, and leave the Fermi level within 0.5 eV of the gap. At 300, 600 and 900 K it is still rising at one of those limits."]}, "run_times": {"this_property": ["r²SCAN+SOC single point with band energies, 7 runs (20 atoms, 36 k-points): from 25 s (bands at 8 k-points) to 64 s (bands at 69 k-points) on 16 vCPUs (Intel Xeon), summing to 5.2 min.", "Gaussian-process model of a hybrid's correction to the bands, 4 runs: 1 to 2 s each on 4 vCPUs (AMD EPYC), summing to 6 s.", "HSE06+SOC single point with band energies, 4 runs (20 atoms, 18 k-points, light settings): from 2.0 min to 4.8 min (both of those: bands at 12 k-points) on 16 vCPUs (Intel Xeon), summing to 13 min.", "BoltzTraP2, band interpolation and Boltzmann transport (20 atoms, 19 bands, 232 irreducible k-points): 5 s on 4 vCPUs (AMD EPYC).", "BoltzTraP2, band interpolation and search for valleys (20 atoms, 19 bands, 232 irreducible k-points): 2 s on 4 vCPUs (AMD EPYC).", "Together these used 5.0 vCPU-hours."]}}